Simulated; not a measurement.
{"fragment": "cyclo[C(CCH3)CHCHCHCH]", "formula": "C7H7", "face": "CoSi₂(110)", "about": "Part of a network of reactions for the thermal atomic layer deposition of CoSi2 on itself. The slab was cut from the crystal at rev-vdW-DF2's lattice (a = 5.349 Å), and is 7.6 Å thick, with its lowest 60% of atoms held and Co and Si outermost. In rev-vdW-DF2 its surface energy is 16% above that of the lowest face that was tried, (111), at chemical potentials midway between those of the film's equilibria with its two neighbouring solids. In rev-vdW-DF2's tests of this slab with Cl, CO and an adatom, a finer k-mesh than the energies' moved an energy of adsorption by up to 0.03 eV (1.8%), a wider cell (where the site was the same) by 0.02 eV (1.3%), and more held layers by 0.03 eV (1.8%), where the percentages are of those energies' mean size.", "method": "Plane-wave PAW DFT. rev-vdW-DF2 made the structures and vibrations, from starts that learned potentials proposed, and r²SCAN+rVV10, optB88-vdW and RPBE are single points on those structures. optB88-vdW is close kin to rev-vdW-DF2, so their agreement shows little, and RPBE has no dispersion, so it binds large fragments too weakly. A star marks what is adsorbed. Each fragment is alone in its cell on a clean face, where a film that grows is crowded and rough. Energies are electronic, with no zero-point energy unless they say so. The slab is Co30Si60, with its lowest 54 atoms held, in a cell of 1.21 nm² by 25 Å, with a dipole correction. Its k-mesh is 2×2 shifted for structures and 3×3 shifted for energies, which are extrapolated from a Gaussian smearing of 0.2 eV. Each energy had a search for lower electronic states. rev-vdW-DF2's also tested for a magnet, and the other methods have spin only where it found one. Free molecules and solids were relaxed in rev-vdW-DF2 too, in cells and meshes of their own, and each method has one cutoff for them and the slab. Atoms count as bonded within 1.22 times the sum of their covalent radii plus 0.1 Å, and hollows of different stacking aren't told apart. Wavenumbers are with the slab held still, so by the reduced mass the stretch of a bond to one of its atoms is too low, by up to about half where that atom is much the lighter.", "search": "The learned potential PET-MAD relaxed 112 starts, which were made by docking it at random sites. It then tried 96 changes to the lowest. Another learned potential relaxed 144 more starts. DFT relaxed 2 of the proposed structures.", "known_errors": ["Against 9 binding energies of H, O and small molecules on Ru, Rh and Ir, derived from measurements, the mean absolute error was 0.33 eV (29% of the mean size) in rev-vdW-DF2, 0.49 (43%) in r²SCAN+rVV10, 0.33 (29%) in optB88-vdW and 0.29 (25%) in RPBE. In rev-vdW-DF2, all of them were too strong. RPBE's error is mostly that of NH₃ and two alkanes, which it binds too weakly or not at all. In rev-vdW-DF2, 7 differences between them of over 0.2 eV (0.61 on average) were 25% off, and 100% had the right sign. So rev-vdW-DF2 missed our pass mark (0.2 eV and 25%, with differences under 50% off and 85% right in sign). Trends between faces are barely tested. No measured case had a halogen, a precursor or a large ligand, or was on Mo or a compound.", "A random 75 early fragments were searched again, about three times as hard and from another seed. In rev-vdW-DF2 that found a state over 0.1 eV lower (3% of a mean formation energy) in 6 of them, by at most 0.8 eV. The larger ones among them had had about 50 to 65 starts on PET-MAD, where later ones have 112."], "first_starts_that_became_something_else_on_PET-MAD": {"cyclo[C(CCH3)CCHCHCH]* + H*": 1, "CH3CCCHCHCHCH*": 1}, "formation_energy_eV": {"reaction": "7 CH4(g) → cyclo[C(CCH3)CHCHCHCH]* + 10.5 H2(g)", "rev-vdW-DF2": 6.36, "r²SCAN+rVV10": 7.1, "optB88-vdW": 6.36, "RPBE": 8.74, "range": "2.38 eV, 33% of their mean size (0.74 eV without RPBE)", "signs": "agree"}, "in_rev-vdW-DF2": {"bonded": "C to 2 Si; C to 1 Co (×2); C to 1 Si (×2)", "bonds_to_the_slab_Å": {"C5–Si(s)": [1.95, 1.96], "C7–Co(s)": [2.17], "C9–Si(s)": [1.93], "C11–Si(s)": [1.94], "C13–Co(s)": [2.16]}, "own_bonds_Å": {"C1–C5": 1.53, "C5–C6": 1.49, "C6–C7": 1.42, "C7–C9": 1.51, "C9–C11": 1.53, "C6–C13": 1.42, "C11–C13": 1.51}, "bader_charge_e": -2.4, "bader_charges_e": {"C1": 0.04, "C5": -1.14, "C6": 0.0, "C7": -0.19, "C9": -0.56, "C11": -0.55, "C13": -0.19}, "work_function_eV": {"clean": 5.09, "with_it": 4.39}, "d_band_centre_of_the_bonded_atoms_when_clean_eV": -1.17, "largest_move_of_a_slab_atom_Å": 0.45, "poses_and_their_eV_above_it_on_the_structures_mesh": [["C to 2 Si; C to 1 Co (×2); C to 1 Si (×2)", 0.0], ["C to 1 Co and 1 Si; C to 1 Co; C to 1 Si", 0.46]], "structure_Å": "C1 0.00 0.00 2.55; H2 -0.36 1.00 2.26; H3 -0.78 -0.47 3.17; H4 0.90 0.13 3.17; C5 0.30 -0.85 1.32; C6 0.79 -2.23 1.59; C7 -0.04 -3.38 1.63; H8 -1.05 -3.34 2.07; C9 0.83 -4.61 1.72; H10 0.58 -5.34 2.51; C11 2.27 -4.10 1.72; H12 2.93 -4.49 2.50; C13 2.16 -2.60 1.61; H14 2.93 -1.91 2.04; Si(s) -1.09 -1.17 -0.02; Si(s) 1.56 -0.22 -0.02; Co(s) -1.51 -3.51 0.03; Si(s) 0.27 -5.19 -0.04; Si(s) 3.09 -4.18 -0.04; Co(s) 3.39 -1.79 0.03"}, "doubts": ["Some of these results are doubtful; see the notes after them."], "notes_on_the_results": {"doubts": ["It moves distant atoms of the slab by up to 0.45 Å, so its energy may include a change of the face itself."]}, "run_times": ["a search for a fragment's poses with the learned potential PET-MAD (104 atoms): 938 s on 16 vCPUs (AMD EPYC).", "relaxations with a learned potential, and not DFT (104 atoms): 30 s on one shared H100.", "rev-vdW-DF2 relaxation of a slab, 3 runs (90 to 104 atoms): 25 to 684 s each on 16 vCPUs (AMD EPYC, Intel Xeon).", "rev-vdW-DF2 single point on a slab, with a search for lower electronic states, 3 runs (90 to 104 atoms): 59 to 470 s each on 16 vCPUs (AMD EPYC, Intel Xeon).", "r²SCAN+rVV10 single point on a slab, with a search for lower electronic states, 2 runs (90 to 104 atoms): 132 to 181 s each on 16 vCPUs (AMD EPYC).", "optB88-vdW single point on a slab, with a search for lower electronic states, 2 runs (90 to 104 atoms): 55 to 154 s each on 16 vCPUs (AMD EPYC, Intel Xeon).", "RPBE single point on a slab, with a search for lower electronic states, 2 runs (90 to 104 atoms): 38 to 42 s each on 16 vCPUs (AMD EPYC).", "rev-vdW-DF2 force constants of an adsorbate by finite differences in the DFT code, 3 runs (104 atoms): 443 to 788 s each on 16 vCPUs (AMD EPYC, Intel Xeon)."]}